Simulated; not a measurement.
{"formula": "NaAgMoBr6", "space_group": "P-31c", "property": "effective masses", "method": {"name": "r²SCAN+U+rVV10 without spin–orbit coupling or phonons, as the bare bands' conductivity masses, averaged over each edge's carriers at 300 K", "program": "The DFT code and BoltzTraP2 26.3.1", "known_error": "We have no test on magnets, whose masses depend strongly on the functional and the U."}, "notes": ["A carrier's mass is the harmonic mean over directions.", "The distance to the next band is the least at one k-point, among the states within 0.1 eV of the edge.", "A density-of-states mass is that of one band with both spins which would hold as many carriers.", "The moments are held in their order, which a real crystal may have lost at 300 K. Another order, even of nearly the same energy, can halve or double a heavy mass.", "These masses can depend strongly on the U, and with the same U two codes differed by a quarter in one of our tests. Real carriers in such a crystal may hop as small polarons, which are left out.", "The remaining notes are on the crystal's structure and ground state.", "r²SCAN+U+rVV10 can choose the wrong magnetic order, or give one to a crystal that really has none."], "caution": "Some of these results are doubtful; see the notes after them.", "structure": {"cell": {"a": 6.925, "c": 12.021}, "sites": [["Na", "2c", "1/3", "2/3", 0.25], ["Ag", "2b", 0, 0, 0], ["Mo", "2d", "2/3", "1/3", 0.25], ["Br", "12i", 0.033, 0.3641, 0.6257]], "relaxed_in": "r²SCAN+U+rVV10 (U = 2.7 eV on Mo)", "starting_structure": "a calculated one from the Alexandria database"}, "values": {"electron_mass_mₑ": 1.4, "electron_masses_by_direction_mₑ": {"in the ab plane": 1.7, "along c": 1.1}, "electron_density_of_states_mass_mₑ": 0.81, "effective_density_of_conduction_states_at_300_K_per_cm3": 1.8e+19, "conduction_bottom_at": "Γ", "distance_to_the_next_conduction_band_of_its_spin_eV": 0.05, "distance_to_the_conduction_bottom_of_the_other_spin_eV": 1.85, "hole_mass_mₑ": 1.8, "hole_masses_by_direction_mₑ": {"in the ab plane": 2.8, "along c": 1.0}, "hole_density_of_states_mass_mₑ": 3.5, "effective_density_of_valence_states_at_300_K_per_cm3": 1.7e+20, "valence_top_at": "M", "distance_to_the_next_valence_band_of_its_spin_eV": 0.0, "distance_to_the_valence_top_of_the_other_spin_eV": 0.13}, "ground_state": {"method": "r²SCAN+U+rVV10", "program": "dft", "energy_above_hull_meV_per_atom": 79, "magnetic_order": "ferromagnetic"}, "notes_on_the_results": {"notes": ["The valence band comes within 0.02 eV of its top at Γ too.", "HSE06 puts a band edge in another valley, so the masses may differ from these.", "The gap of these bands, 0.17 eV, is well under HSE06's, 0.90, so their edges may be other states than the real ones, or have other shapes.", "The remaining notes are on the crystal's structure and ground state.", "The gap in r²SCAN+U+rVV10 may be too narrow, but a U on Mo or W can also open a gap in a crystal that is really a metal."]}, "run_times": {"this_property": ["r²SCAN+U+rVV10 single point with band energies, 5 runs (18 atoms, 108 k-points, spin-polarised): from 24 s (bands at 139 k-points) to 1.9 min (bands at 320 k-points) on 16 vCPUs, summing to 4.9 min.", "BoltzTraP2, band interpolation and Boltzmann transport (18 atoms, 11 bands, 382 irreducible k-points): 8 s on 4 vCPUs (AMD EPYC).", "Together these used 79 vCPU-minutes."]}}